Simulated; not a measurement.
{"formula": "InTe", "space_group": "P6_3/mmc", "property": "electric field gradients and quadrupole couplings", "method": {"name": "r²SCAN+rVV10", "program": "dft", "known_error": "In our tests on 74 crystals, 83 quadrupole couplings of various elements lay typically 10% from the measured ones, and within 25% four times in five, though small ones can be far off."}, "notes": ["The gradients are for atoms at rest. Vzz is the tensor's principal value of largest size. A coupling is the size of eQVzz/h, for the isotope's tabulated quadrupole moment Q (Stone, IAEA, INDC(NDS)-0833, 2021).", "Spin–orbit coupling is left out, which can move the gradients at and beside In and Te. In our tests it moved some heavy elements' by next to nothing, and Bi's in Bi₂Se₃ by over half."], "caution": "Some of these results are doubtful; see the notes after them.", "values": {"sites": {"In": {"Vzz_1e21_V_per_m2": -0.51, "asymmetry": 0.0, "Vzz_axis": "along c", "isotope": "115In", "quadrupole_coupling_size_MHz": 9.6, "highest_NQR_line_MHz": 1.6}, "Te": {"Vzz_1e21_V_per_m2": 5.23, "asymmetry": 0.0}}}, "structure": {"cell": {"a": 4.264, "c": 7.61}, "sites": [["In", "2a", 0, 0, 0], ["Te", "2c", "1/3", "2/3", 0.25]], "relaxed_in": "r²SCAN+rVV10", "starting_structure": "a calculated one from the Alexandria database"}, "ground_state": {"method": "r²SCAN+rVV10", "program": "dft", "energy_above_hull_meV_per_atom": 61, "magnetic_order": "none"}, "notes_on_the_results": {"notes": ["By Löwdin's projections, In's p orbital along the axis of Vzz holds 0.52 electrons, and the two across it 0.51 each on average. These counts move charge from anions to cations, so they compare only between sites with like neighbours, and to about 0.03 electron. In our tests an imbalance of under 0.2 electron followed the gradient poorly.", "At Te, a coarser mesh of k-points may change the gradient by up to a quarter, or by 0.04 × 10²¹ V/m² where it is small.", "The remaining notes are on the crystal's structure and ground state.", "The crystal lies 61 meV per atom above another structure of this formula, one built by analogy with a form of InSe, in space group R3m."]}, "run_times": {"this_property": ["r²SCAN+rVV10 single point with electric field gradients (4 atoms, 10,140 k-points): 13 s on 16 vCPUs (Intel Xeon).", "r²SCAN+rVV10 single point with electric field gradients (4 atoms, 3,971 k-points): 7 s on 4 vCPUs (AMD EPYC).", "r²SCAN+rVV10 single point (4 atoms, 2,304 k-points): 25 s on 4 vCPUs (Intel Xeon).", "Together these used 5.6 vCPU-minutes."]}}